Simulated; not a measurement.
{"material": "Pd(111) on TaN(11−20) (ε-TaN structure)", "family": "metal films on ceramics with which they would react", "design": {"metal": "Pd(111)", "substrate": "epsilon-TaN(11-20)"}, "interface": "Pd(111) on TaN(11−20) (ε-TaN structure)", "metal_structure": "fcc", "model": "A clean film on a clean face, at 0 K. It is strained to a common cell with at least six of its atoms to a layer, and never to a smaller one or a multiple of that, even where the two lattices match, so it usually meets the face at many different sites. The work of adhesion is the work to part them, or twice the metal's surface energy if that is less. The contact angle follows from it by the Young–Dupré equation.", "method": "r²SCAN+rVV10 with PAW at 450 eV, in the DFT code. The learned potential PET-MAD searched for the face's reconstruction and the film's placing, and DFT relaxed the lowest that it found, with the ceramic's lower half held and the film's outer layers rigid. There is no dipole correction. Each material's crystal and surface energy, and an insulator's band edges, were calculated once beforehand, and aren't among this design's timed runs.", "check_against_measurements": {"summary": "This method failed its check. On 45 pairs that would react, changes in the work of adhesion were 1.3 J/m² from those of liquid drops, mostly read at second hand, where 0.45 was allowed and predicting none gives 0.94. Under half of the large changes had the right sign. The drops' works were divided by 0.78, for temperature. A real drop lies on the products of its reaction, while this film lies on the unreacted crystal. The angle was not scored, and the height and any barrier are unchecked.", "properties": {}}, "work_of_adhesion_J_per_m2": 2.49, "work_to_part_J_per_m2": 2.49, "work_to_part_before_sides_relax_J_per_m2": 2.62, "work_to_part_by_PET_MAD_J_per_m2": 1.81, "given_back_as_sides_relax_J_per_m2": {"film": 0.1, "ceramic": 0.03}, "contact_angle_degrees": 71, "metal_surface_energy_J_per_m2": 1.89, "ceramic_surface_energy_mean_of_both_faces_J_per_m2": 2.79, "first_layer_above_highest_ceramic_atom_angstrom": 1.94, "first_layer_to_nearest_ceramic_atom": {"Pd–Ta": {"least_angstrom": 2.7, "mean_angstrom": 2.89, "film_atoms": 16, "film_atoms_near_the_least": 14, "near_means_within_angstrom": 0.35}, "Pd–N": {"least_angstrom": 2.03, "mean_angstrom": 2.29, "film_atoms": 16, "film_atoms_near_the_least": 12, "near_means_within_angstrom": 0.35}}, "in_the_top_angstrom_of_a_cell_of_the_bare_face": "3 N and 3 Ta", "area_angstrom2": 104.4, "film_principal_strains": [0.0516, -0.0538], "angle_as_laid_between_film_shortest_in_plane_bond_and_face_shortest_repeat_degrees": 23.8, "k_mesh": [3, 3, 1], "crystals": ["TaN is indexed in P-62m, with a = 5.189 Å, c = 2.904 Å, as DFT relaxed it. It started from the Crystallography Open Database's entry 2106407, which PET-MAD relaxed first."], "structure_relaxed_by_PET_MAD": {"cell_angstrom": [[-8.988, 2.904, 0.0], [0.0, -11.617, 0.0], [0.0, 0.0, 28.932]], "elements": ["Ta", "Ta", "Ta", "Ta", "Ta", "Ta", "Ta", "Ta", "Ta", "Ta", "Ta", "Ta", "N", "N", "N", "N", "N", "N", "N", "N", "N", "N", "N", "N", "Ta", "Ta", "Ta", "Ta", "Ta", "Ta", "Ta", "Ta", "Ta", "Ta", "Ta", "Ta", "N", "N", "N", "N", "N", "N", "N", "N", "N", "N", "N", "N", "Ta", "Ta", "Ta", "Ta", "Ta", "Ta", "Ta", "Ta", "Ta", "Ta", "Ta", "Ta", "N", "N", "N", "N", "N", "N", "N", "N", "N", "N", "N", "N", "Ta", "Ta", "Ta", "Ta", "Ta", "Ta", "Ta", "Ta", "Ta", "Ta", "Ta", "Ta", "N", "N", "N", "N", "N", "N", "N", "N", "N", "N", "N", "N", "Pd", "Pd", "Pd", "Pd", "Pd", "Pd", "Pd", "Pd", "Pd", "Pd", "Pd", "Pd", "Pd", "Pd", "Pd", "Pd", "Pd", "Pd", "Pd", "Pd", "Pd", "Pd", "Pd", "Pd", "Pd", "Pd", "Pd", "Pd", "Pd", "Pd", "Pd", "Pd", "Pd", "Pd", "Pd", "Pd", "Pd", "Pd", "Pd", "Pd", "Pd", "Pd", "Pd", "Pd", "Pd", "Pd", "Pd", "Pd", "Pd", "Pd", "Pd", "Pd", "Pd", "Pd", "Pd", "Pd", "Pd", "Pd", "Pd", "Pd", "Pd", "Pd", "Pd", "Pd"], "positions_angstrom": [[-2.825, -7.261, 6.363], [-2.825, -4.356, 6.363], [-2.825, -1.452, 6.363], [-2.825, -10.165, 6.363], [-0.002, -8.712, 6.491], [-0.002, -5.808, 6.491], [-0.002, -2.904, 6.491], [-0.002, 0.0, 6.491], [-6.167, -7.261, 6.363], [-6.167, -4.357, 6.363], [-6.167, -1.453, 6.363], [-6.167, 1.452, 6.363], [-4.496, -8.713, 6.464], [-4.496, -5.809, 6.464], [-4.496, -2.904, 6.464], [-4.496, -0.0, 6.464], [-7.264, -8.713, 5.5], [-7.264, -5.809, 5.5], [-7.264, -2.905, 5.5], [-7.264, -0.0, 5.5], [-1.728, -8.713, 5.5], [-1.728, -5.808, 5.5], [-1.728, -2.904, 5.5], [-1.728, 0.0, 5.5], [-7.449, -7.261, 8.846], [-7.449, -4.357, 8.846], [-7.449, -1.452, 8.846], [-7.449, 1.452, 8.846], [-4.494, -8.713, 8.682], [-4.494, -5.809, 8.682], [-4.494, -2.904, 8.682], [-4.494, -0.0, 8.682], [-1.54, -7.261, 8.845], [-1.54, -4.357, 8.845], [-1.54, -1.453, 8.845], [-1.54, -10.165, 8.845], [-0.0, -8.713, 9.249], [-0.0, -5.809, 9.249], [-0.0, -2.905, 9.249], [-0.0, -0.0, 9.249], [-2.729, -8.713, 9.819], [-2.729, -5.808, 9.819], [-2.729, -2.904, 9.819], [-2.729, -0.0, 9.819], [-6.259, -8.713, 9.819], [-6.259, -5.808, 9.819], [-6.259, -2.904, 9.819], [-6.259, 0.0, 9.819], [-2.999, -7.263, 11.406], [-2.997, -4.351, 11.396], [-2.994, -1.449, 11.401], [-2.996, -10.167, 11.404], [-0.006, -8.719, 11.341], [-0.017, -5.81, 11.34], [-0.011, -2.901, 11.35], [-0.005, -0.006, 11.348], [-5.997, -7.264, 11.403], [-5.999, -4.356, 11.387], [-6.004, -1.447, 11.39], [-6.005, 1.455, 11.414], [-4.493, -8.716, 12.265], [-4.489, -5.81, 12.231], [-4.503, -2.897, 12.22], [-4.501, 0.001, 12.225], [-7.261, -8.716, 12.374], [-7.245, -5.82, 12.345], [-7.262, -2.903, 12.332], [-7.263, 0.007, 12.366], [-1.739, -8.726, 12.359], [-1.751, -5.803, 12.359], [-1.746, -2.897, 12.382], [-1.738, -0.009, 12.366], [-7.454, -7.255, 13.952], [-7.468, -4.36, 13.916], [-7.482, -1.467, 13.934], [-7.482, 1.444, 14.002], [-4.478, -7.247, 14.063], [-4.504, -4.341, 13.98], [-4.521, -1.447, 13.976], [-4.5, 1.472, 14.062], [-1.522, -7.267, 13.942], [-1.542, -4.363, 13.959], [-1.537, -1.464, 13.992], [-1.516, -10.167, 13.949], [0.038, -8.718, 14.493], [-0.036, -5.855, 14.486], [0.0, -2.961, 14.548], [-0.014, 0.016, 14.539], [-2.957, -8.729, 14.679], [-2.99, -5.763, 14.665], [-3.077, -2.876, 14.636], [-3.027, -0.001, 14.622], [-6.006, -8.664, 14.68], [-5.947, -5.769, 14.618], [-6.033, -2.912, 14.598], [-5.986, -0.03, 14.631], [-8.603, -1.038, 16.522], [-4.016, -2.697, 16.571], [-2.549, -4.859, 16.594], [-0.574, -6.489, 16.506], [-6.807, -3.08, 16.537], [-5.458, -5.286, 16.597], [-3.762, -7.236, 16.783], [-2.0, -9.106, 16.586], [-0.272, -11.219, 16.577], [-8.226, -5.79, 16.499], [-6.471, -7.861, 16.616], [-4.714, -9.757, 16.784], [-3.011, -0.081, 16.681], [-1.376, -2.102, 16.756], [-7.542, 1.349, 16.731], [-5.773, -0.572, 16.623], [-8.829, 0.374, 18.973], [-4.33, -1.095, 18.902], [-2.659, -3.121, 18.938], [-0.918, -5.038, 18.876], [-7.128, -1.612, 18.872], [-5.449, -3.627, 18.88], [-3.806, -5.621, 18.954], [-2.014, -7.529, 18.888], [-0.432, -9.594, 18.852], [-8.221, -4.135, 18.85], [-6.644, -6.188, 18.878], [-4.924, -8.156, 19.004], [-3.182, -10.118, 18.97], [-1.535, -0.524, 18.955], [-7.741, -8.692, 18.957], [-6.023, 0.915, 18.994], [0.014, -0.917, 21.186], [-4.479, 0.535, 21.186], [-2.794, -1.461, 21.186], [-1.109, -3.458, 21.186], [-7.288, -0.009, 21.186], [-5.603, -2.006, 21.186], [-3.918, -4.003, 21.186], [-2.232, -5.999, 21.186], [-0.547, -7.996, 21.186], [-8.411, -2.55, 21.186], [-6.726, -4.547, 21.186], [-5.041, -6.544, 21.186], [-3.356, -8.54, 21.186], [-1.671, -10.537, 21.186], [-7.85, -7.088, 21.186], [-6.164, -9.085, 21.186], [-8.598, -1.038, 23.432], [-4.105, -2.49, 23.432], [-2.42, -4.487, 23.432], [-0.734, -6.483, 23.432], [-6.913, -3.034, 23.432], [-5.228, -5.031, 23.432], [-3.543, -7.028, 23.432], [-1.858, -9.024, 23.432], [-0.173, -11.021, 23.432], [-8.037, -5.576, 23.432], [-6.352, -7.572, 23.432], [-4.666, -9.569, 23.432], [-2.981, 0.051, 23.432], [-1.296, -1.945, 23.432], [-7.475, 1.504, 23.432], [-5.79, -0.493, 23.432]]}, "structure_relaxed_by_DFT": {"cell_angstrom": [[-8.988, 2.904, 0.0], [0.0, -11.617, 0.0], [0.0, 0.0, 28.932]], "elements": ["Ta", "Ta", "Ta", "Ta", "Ta", "Ta", "Ta", "Ta", "Ta", "Ta", "Ta", "Ta", "N", "N", "N", "N", "N", "N", "N", "N", "N", "N", "N", "N", "Ta", "Ta", "Ta", "Ta", "Ta", "Ta", "Ta", "Ta", "Ta", "Ta", "Ta", "Ta", "N", "N", "N", "N", "N", "N", "N", "N", "N", "N", "N", "N", "Ta", "Ta", "Ta", "Ta", "Ta", "Ta", "Ta", "Ta", "Ta", "Ta", "Ta", "Ta", "N", "N", "N", "N", "N", "N", "N", "N", "N", "N", "N", "N", "Ta", "Ta", "Ta", "Ta", "Ta", "Ta", "Ta", "Ta", "Ta", "Ta", "Ta", "Ta", "N", "N", "N", "N", "N", "N", "N", "N", "N", "N", "N", "N", "Pd", "Pd", "Pd", "Pd", "Pd", "Pd", "Pd", "Pd", "Pd", "Pd", "Pd", "Pd", "Pd", "Pd", "Pd", "Pd", "Pd", "Pd", "Pd", "Pd", "Pd", "Pd", "Pd", "Pd", "Pd", "Pd", "Pd", "Pd", "Pd", "Pd", "Pd", "Pd", "Pd", "Pd", "Pd", "Pd", "Pd", "Pd", "Pd", "Pd", "Pd", "Pd", "Pd", "Pd", "Pd", "Pd", "Pd", "Pd", "Pd", "Pd", "Pd", "Pd", "Pd", "Pd", "Pd", "Pd", "Pd", "Pd", "Pd", "Pd", "Pd", "Pd", "Pd", "Pd"], "positions_angstrom": [[-2.825, -7.261, 6.363], [-2.825, -4.356, 6.363], [-2.825, -1.452, 6.363], [-2.825, -10.165, 6.363], [-0.002, -8.712, 6.491], [-0.002, -5.808, 6.491], [-0.002, -2.904, 6.491], [-0.002, 0.0, 6.491], [-6.167, -7.261, 6.363], [-6.167, -4.357, 6.363], [-6.167, -1.453, 6.363], [-6.167, 1.452, 6.363], [-4.496, -8.713, 6.464], [-4.496, -5.809, 6.464], [-4.496, -2.904, 6.464], [-4.496, -0.0, 6.464], [-7.264, -8.713, 5.5], [-7.264, -5.809, 5.5], [-7.264, -2.905, 5.5], [-7.264, -0.0, 5.5], [-1.728, -8.713, 5.5], [-1.728, -5.808, 5.5], [-1.728, -2.904, 5.5], [-1.728, 0.0, 5.5], [-7.449, -7.261, 8.846], [-7.449, -4.357, 8.846], [-7.449, -1.452, 8.846], [-7.449, 1.452, 8.846], [-4.494, -8.713, 8.682], [-4.494, -5.809, 8.682], [-4.494, -2.904, 8.682], [-4.494, -0.0, 8.682], [-1.54, -7.261, 8.845], [-1.54, -4.357, 8.845], [-1.54, -1.453, 8.845], [-1.54, -10.165, 8.845], [-0.0, -8.713, 9.249], [-0.0, -5.809, 9.249], [-0.0, -2.905, 9.249], [-0.0, -0.0, 9.249], [-2.729, -8.713, 9.819], [-2.729, -5.808, 9.819], [-2.729, -2.904, 9.819], [-2.729, 0.0, 9.819], [-6.259, -8.713, 9.819], [-6.259, -5.808, 9.819], [-6.259, -2.904, 9.819], [-6.259, 0.0, 9.819], [-3.005, -7.263, 11.402], [-3.001, -4.356, 11.394], [-3.001, -1.453, 11.397], [-3.004, -10.168, 11.401], [0.003, -8.717, 11.327], [-0.007, -5.811, 11.324], [-0.003, -2.904, 11.335], [0.001, -0.003, 11.334], [-5.983, -7.264, 11.403], [-5.985, -4.358, 11.389], [-5.989, -1.452, 11.391], [-5.991, 1.452, 11.412], [-4.493, -8.714, 12.238], [-4.489, -5.808, 12.215], [-4.5, -2.901, 12.207], [-4.499, 0.001, 12.209], [-7.248, -8.716, 12.358], [-7.24, -5.815, 12.338], [-7.256, -2.907, 12.328], [-7.255, -0.002, 12.352], [-1.737, -8.721, 12.34], [-1.744, -5.809, 12.343], [-1.742, -2.907, 12.356], [-1.741, -0.006, 12.344], [-7.453, -7.262, 13.939], [-7.468, -4.363, 13.913], [-7.479, -1.464, 13.925], [-7.475, 1.441, 13.979], [-4.476, -7.252, 14.015], [-4.494, -4.345, 13.965], [-4.508, -1.451, 13.958], [-4.5, 1.462, 14.017], [-1.524, -7.267, 13.929], [-1.532, -4.364, 13.943], [-1.528, -1.469, 13.957], [-1.52, -10.17, 13.931], [0.032, -8.721, 14.468], [-0.033, -5.852, 14.469], [-0.004, -2.95, 14.502], [-0.011, 0.007, 14.489], [-2.963, -8.725, 14.619], [-2.989, -5.773, 14.612], [-3.049, -2.884, 14.59], [-3.014, -0.01, 14.575], [-5.992, -8.677, 14.626], [-5.948, -5.772, 14.579], [-6.028, -2.915, 14.565], [-5.991, -0.032, 14.586], [-8.608, -1.091, 16.502], [-4.021, -2.691, 16.502], [-2.55, -4.848, 16.534], [-0.643, -6.541, 16.491], [-6.817, -3.102, 16.484], [-5.464, -5.281, 16.546], [-3.768, -7.227, 16.699], [-2.013, -9.127, 16.516], [-0.278, -11.221, 16.535], [-8.223, -5.788, 16.47], [-6.484, -7.856, 16.549], [-4.722, -9.765, 16.704], [-3.011, -0.087, 16.608], [-1.376, -2.11, 16.663], [-7.552, 1.329, 16.68], [-5.768, -0.583, 16.558], [-8.842, 0.38, 18.9], [-4.333, -1.079, 18.818], [-2.67, -3.109, 18.857], [-0.927, -5.026, 18.82], [-7.134, -1.597, 18.804], [-5.442, -3.614, 18.8], [-3.8, -5.611, 18.875], [-2.005, -7.518, 18.799], [-0.434, -9.59, 18.78], [-8.204, -4.122, 18.788], [-6.637, -6.186, 18.799], [-4.92, -8.145, 18.915], [-3.178, -10.104, 18.888], [-1.532, -0.517, 18.87], [-7.734, -8.687, 18.884], [-6.02, 0.926, 18.915], [0.037, -0.886, 21.091], [-4.457, 0.566, 21.091], [-2.771, -1.431, 21.091], [-1.086, -3.428, 21.091], [-7.265, 0.021, 21.091], [-5.58, -1.975, 21.091], [-3.895, -3.972, 21.091], [-2.21, -5.969, 21.091], [-0.524, -7.965, 21.091], [-8.389, -2.52, 21.091], [-6.704, -4.517, 21.091], [-5.018, -6.513, 21.091], [-3.333, -8.51, 21.091], [-1.648, -10.507, 21.091], [-7.827, -7.058, 21.091], [-6.142, -9.054, 21.091], [-8.576, -1.007, 23.338], [-4.082, -2.459, 23.338], [-2.397, -4.456, 23.338], [-0.712, -6.453, 23.338], [-6.891, -3.004, 23.338], [-5.206, -5.001, 23.338], [-3.52, -6.997, 23.338], [-1.835, -8.994, 23.338], [-0.15, -10.991, 23.338], [-8.014, -5.545, 23.338], [-6.329, -7.542, 23.338], [-4.644, -9.538, 23.338], [-2.959, 0.082, 23.338], [-1.273, -1.915, 23.338], [-7.452, 1.534, 23.338], [-5.767, -0.463, 23.338]]}, "notes_on_the_results": {"warnings": ["By PET-MAD's energies of known phases, these two would react, by 0.05 eV an atom. This is their contact before any new phase has grown."]}, "run_times": ["search of a film's placings with PET-MAD (160 atoms): 95 s on 16 vCPUs (AMD EPYC).", "r²SCAN+rVV10 relaxation of a slab, 5 runs (64 to 160 atoms): 151 to 1,184 s each on 16 vCPUs (Intel Xeon)."]}